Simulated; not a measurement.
{"title": "The residual resistivity of Ir (fcc) with In on sites of Ir, 2.9 for each 100 of all its sites", "composition, at.%": {"Ir": 97.1, "In": 2.9}, "the perfect crystal": "Ir (fcc), Fm-3m (225)", "series": ["The residual resistivity of Ir (fcc) with In on sites of Ir", "The residual resistivity of Ir (fcc) with defects, about 3 for each 100 of all the crystal's sites", "The residual resistivity of metals with In on sites of the host, about 3 for each 100 of all the crystal's sites"], "method": "The Kubo–Greenwood formula, summed by our own script on the levels and velocities of plane-wave PAW DFT in VASP 6.6.1, in r²SCAN, PBEsol and LDA, all on structures that PBEsol relaxed at 400 eV on 2×2×2 k-points. Each method has one self-consistent run on each cell, on 8 other inequivalent k-points, at 400 eV, with a Gaussian smearing of 0.1 eV and the PBE PAW datasets In and Ir. The runs have no spin, and no moments were tried. A periodic cell conducts perfectly by itself, so each one's conductivity, as a mean over directions, was summed with an added scattering rate η of 0.1 to 0.5 eV (a Lorentzian's half width), and fitted to 1/(ρ + aη) + cη. The result is the cells' mean ρ, and the extrapolation is our own. The atoms are at rest, so it leaves out phonons, as well as grain boundaries, surfaces, spin–orbit coupling and localisation beyond the cell.", "structures found by": "Three supercells of different shapes each had 208 Ir sites. In each, 6 random Ir atoms were replaced by In. Each cell was shaken and relaxed on the learned potential PET-MAD, and PBEsol then relaxed its atoms and its cell. The disorder is frozen in, and wasn't annealed. We didn't calculate whether the crystal would hold so much, or would hold it in this form, so a real film may instead have other defects, clusters or a second phase.", "our tests": "We compared about 680 of our results with about 3 defects for each 100 sites, in PBEsol, with the dilute limit by another method and program, which they needn't match exactly. In hosts with ample carriers, about 530 defects with no spin gave a median of 0.99 times that limit, with four fifths between 0.78 and 1.22 times, and all between 0.3 and 2.5. Another 70 weak scatterers, whose limit is under 5 µΩ·cm, gave 0.8 to 2.3 times, and 34 that were run with spin 0.2 to 1.9. In semimetals and other hosts with few carriers, 46 gave 0.1 to 3.3 times. That leaves out the cases that we call unresolved and ten whose guests lay in another place, and no larger amount was compared. The functionals share these errors, so their spread is no bound on them.", "lab check": "This method narrowly passed its lab check on crystals. r²SCAN (or PBEsol, for three with moments) was off by a factor of 1.32 on average, where our limit for passing is 1.35, against the measured residual resistivities of 21 crystals with 2 to 26% of vacancies or solutes. It gave 0.6 to 1.3 times the measured value, but 3.5 times for one nitride whose perfect crystal is unstable. It put in the right order all ten pairs that differ only in amount, and whose measured values differ by over 20%. None had interstitials or exchanged atoms, and none was of NiAl, TiN, Ru, Mo, Rh or Ir.", "results": {"r²SCAN": {"the residual resistivity, in µΩ·cm": 11.7, "the same from each cell alone, µΩ·cm": [10.6, 12.8, 11.7], "the same from η of 0.2 to 0.6 eV, µΩ·cm": 12.4, "the same for the perfect crystal, which should give zero, µΩ·cm": 0.1, "states at the Fermi level, per eV and atom": 0.85, "the perfect crystal's states there": 0.81}, "PBEsol": {"the residual resistivity, in µΩ·cm": 12.1, "the same from each cell alone, µΩ·cm": [11.2, 13.1, 12.0], "the same from η of 0.2 to 0.6 eV, µΩ·cm": 12.8, "the same for the perfect crystal, which should give zero, µΩ·cm": 0.1, "states at the Fermi level, per eV and atom": 0.89, "the perfect crystal's states there": 0.84}, "LDA": {"the residual resistivity, in µΩ·cm": 11.9, "the same from each cell alone, µΩ·cm": [10.9, 12.9, 12.0], "the same from η of 0.2 to 0.6 eV, µΩ·cm": 12.6, "the same for the perfect crystal, which should give zero, µΩ·cm": 0.1, "states at the Fermi level, per eV and atom": 0.89, "the perfect crystal's states there": 0.84}}, "the methods' range, as % of their mean": 3, "the resistivity over the number of defects for each 100 of all the sites, µΩ·cm": {"r²SCAN": 4.1, "PBEsol": 4.2, "LDA": 4.1}, "each element's rough share of the states at the Fermi level within the atoms' spheres, in r²SCAN, %": {"Ir": 99, "In": 1}, "the relaxed cells, in PBEsol": {"density, g/cm³": 22.2, "the perfect crystal's density, g/cm³": 22.6, "swelling over the perfect crystal with as many sites, % by volume (unsure by 0.5 points or more)": 1.0, "the largest principal strain of any cell against the perfect crystal, at equal volumes, % (unsure by up to 2 points)": 0.1, "rms move of the atoms from their sites, Å": 0.04, "shortest and typical distance from an atom of the first element to the nearest of the second, Å": {"In–In": [2.82, 4.53], "In–Ir": [2.71, 2.73], "Ir–Ir": [2.63, 2.69]}}, "the first cell": {"vectors, Å": [[3.851, -9.618, 9.618], [3.848, -7.698, -11.543], [13.461, 5.767, 0.002]], "atoms, Å": [["In", 15.38, -0.02, -3.86], ["In", 11.55, -7.69, 7.68], ["In", 3.85, -1.96, -1.95], ["In", 11.54, 1.92, 1.94], ["In", 3.85, 0.08, 0.0], ["In", 3.85, -1.97, 1.96], ["Ir", 17.34, -3.82, -9.6], ["Ir", 17.35, -5.79, -7.65], ["Ir", 17.31, -7.7, -5.76], ["Ir", 15.39, -11.54, -3.85], ["Ir", 17.31, -9.62, -3.84], ["Ir", 19.23, -7.7, -3.84], ["Ir", 15.4, -13.41, -1.89], ["Ir", 17.31, -11.54, -1.92], ["Ir", 19.23, -9.62, -1.92], ["Ir", 11.57, -5.76, -9.62], ["Ir", 13.43, -3.81, -9.61], ["Ir", 15.38, -1.93, -9.61], ["Ir", 9.66, -9.63, -7.64], ["Ir", 11.56, -7.7, -7.67], ["Ir", 13.43, -5.77, -7.65], ["Ir", 15.39, -3.83, -7.67], ["Ir", 9.62, -11.55, -5.77], ["Ir", 11.56, -9.62, -5.75], ["Ir", 13.46, -7.7, -5.76], ["Ir", 15.38, -5.78, -5.77], ["Ir", 17.3, -3.86, -5.75], ["Ir", 9.62, -13.46, -3.85], ["Ir", 11.53, -11.53, -3.84], ["Ir", 13.46, -9.62, -3.85], ["Ir", 15.39, -7.7, -3.85], ["Ir", 17.31, -5.78, -3.84], ["Ir", 9.57, -15.33, -1.93], ["Ir", 11.55, -13.47, -1.92], ["Ir", 13.46, -11.54, -1.92], ["Ir", 15.39, -9.62, -1.93], ["Ir", 17.31, -7.7, -1.92], ["Ir", 15.38, -11.51, 0.01], ["Ir", 17.32, -9.62, 0.0], ["Ir", 19.23, -7.7, 0.01], ["Ir", 5.72, -7.66, -9.59], ["Ir", 7.68, -5.73, -9.56], ["Ir", 9.62, -3.84, -9.61], ["Ir", 5.73, -9.62, -7.64], ["Ir", 7.7, -7.66, -7.66], ["Ir", 9.63, -5.77, -7.69], ["Ir", 11.54, -3.84, -7.69], ["Ir", 13.46, -1.92, -7.69], ["Ir", 15.38, 0.0, -7.69], ["Ir", 5.78, -11.55, -5.75], ["Ir", 7.7, -9.62, -5.78], ["Ir", 9.61, -7.7, -5.76], ["Ir", 11.53, -5.78, -5.75], ["Ir", 13.46, -3.86, -5.77], ["Ir", 15.38, -1.95, -5.79], ["Ir", 7.69, -11.54, -3.85], ["Ir", 9.62, -9.63, -3.85], ["Ir", 11.54, -7.7, -3.84], ["Ir", 13.47, -5.78, -3.85], ["Ir", 15.39, -3.85, -3.85], ["Ir", 7.69, -13.44, -1.92], ["Ir", 9.62, -11.54, -1.92], ["Ir", 11.54, -9.62, -1.92], ["Ir", 13.46, -7.7, -1.92], ["Ir", 15.39, -5.78, -1.92], ["Ir", 17.31, -3.86, -1.92], ["Ir", 7.68, -15.37, 0.0], ["Ir", 9.62, -13.46, 0.0], ["Ir", 11.54, -11.54, 0.0], ["Ir", 13.47, -9.62, 0.0], ["Ir", 15.39, -7.69, 0.0], ["Ir", 17.31, -5.78, 0.0], ["Ir", 13.47, -11.54, 1.93], ["Ir", 15.37, -9.62, 1.91], ["Ir", 17.3, -7.7, 1.92], ["Ir", 3.83, -7.69, -7.68], ["Ir", 5.79, -5.77, -7.7], ["Ir", 7.7, -3.83, -7.68], ["Ir", 5.77, -7.7, -5.77], ["Ir", 7.69, -5.76, -5.76], ["Ir", 9.62, -3.85, -5.77], ["Ir", 11.54, -1.93, -5.77], ["Ir", 13.42, 0.0, -5.81], ["Ir", 5.78, -9.64, -3.84], ["Ir", 7.7, -7.7, -3.85], ["Ir", 9.63, -5.77, -3.85], ["Ir", 11.53, -3.86, -3.84], ["Ir", 13.43, -1.97, -3.85], ["Ir", 5.77, -11.55, -1.92], ["Ir", 7.7, -9.62, -1.92], ["Ir", 9.61, -7.7, -1.92], ["Ir", 11.54, -5.78, -1.92], ["Ir", 13.46, -3.86, -1.92], ["Ir", 15.38, -1.97, -1.88], ["Ir", 7.7, -11.54, 0.0], ["Ir", 9.62, -9.62, 0.0], ["Ir", 11.54, -7.7, 0.0], ["Ir", 13.46, -5.78, 0.0], ["Ir", 15.38, -3.87, 0.01], ["Ir", 7.7, -13.46, 1.92], ["Ir", 9.62, -11.54, 1.92], ["Ir", 11.54, -9.61, 1.92], ["Ir", 13.46, -7.69, 1.92], ["Ir", 15.39, -5.77, 1.92], ["Ir", 17.31, -3.84, 1.92], ["Ir", 13.47, -9.62, 3.84], ["Ir", 15.39, -7.7, 3.82], ["Ir", 17.3, -5.77, 3.83], ["Ir", 3.89, -5.78, -5.82], ["Ir", 5.77, -3.85, -5.78], ["Ir", 7.71, -1.94, -5.81], ["Ir", 3.89, -7.73, -3.83], ["Ir", 5.77, -5.77, -3.86], ["Ir", 7.7, -3.86, -3.85], ["Ir", 9.62, -1.93, -3.85], ["Ir", 11.55, -0.01, -3.85], ["Ir", 13.42, 1.95, -3.86], ["Ir", 5.78, -7.71, -1.92], ["Ir", 7.71, -5.8, -1.93], ["Ir", 9.61, -3.86, -1.92], ["Ir", 11.55, -1.96, -1.93], ["Ir", 13.41, -0.02, -1.89], ["Ir", 5.77, -9.62, 0.0], ["Ir", 7.7, -7.71, 0.0], ["Ir", 9.63, -5.78, 0.0], ["Ir", 11.53, -3.86, 0.0], ["Ir", 13.46, -1.95, 0.0], ["Ir", 15.38, -0.02, -0.01], ["Ir", 5.77, -11.53, 1.91], ["Ir", 7.7, -9.62, 1.92], ["Ir", 9.62, -7.69, 1.92], ["Ir", 11.54, -5.78, 1.92], ["Ir", 13.46, -3.86, 1.92], ["Ir", 15.39, -1.95, 1.93], ["Ir", 7.7, -11.54, 3.85], ["Ir", 9.62, -9.61, 3.84], ["Ir", 11.55, -7.69, 3.85], ["Ir", 13.46, -5.77, 3.84], ["Ir", 15.39, -3.85, 3.85], ["Ir", 13.51, -7.69, 5.73], ["Ir", 15.38, -5.75, 5.78], ["Ir", 17.3, -3.85, 5.75], ["Ir", 5.77, -13.43, 3.8], ["Ir", 3.88, -3.86, -3.89], ["Ir", 5.83, -1.93, -3.9], ["Ir", 7.71, -0.04, -3.91], ["Ir", 3.88, -5.78, -1.91], ["Ir", 5.82, -3.89, -1.92], ["Ir", 7.7, -1.91, -1.94], ["Ir", 9.65, -0.05, -1.93], ["Ir", 11.52, 1.92, -1.92], ["Ir", 13.46, 3.84, -1.94], ["Ir", 3.85, -7.7, 0.0], ["Ir", 5.79, -5.79, 0.01], ["Ir", 7.71, -3.87, 0.0], ["Ir", 9.61, -1.94, 0.0], ["Ir", 11.52, -0.05, -0.02], ["Ir", 13.47, 1.9, -0.03], ["Ir", 5.78, -7.7, 1.93], ["Ir", 7.71, -5.8, 1.92], ["Ir", 9.62, -3.86, 1.92], ["Ir", 11.54, -1.92, 1.93], ["Ir", 13.48, -0.06, 1.93], ["Ir", 5.77, -9.62, 3.84], ["Ir", 7.68, -7.69, 3.82], ["Ir", 9.62, -5.77, 3.84], ["Ir", 11.54, -3.84, 3.84], ["Ir", 13.46, -1.93, 3.85], ["Ir", 15.39, -0.01, 3.86], ["Ir", 5.73, -11.56, 5.72], ["Ir", 7.69, -9.58, 5.73], ["Ir", 9.58, -7.68, 5.72], ["Ir", 11.54, -5.73, 5.73], ["Ir", 13.47, -3.85, 5.77], ["Ir", 15.38, -1.93, 5.77], ["Ir", 13.5, -5.72, 7.69], ["Ir", 15.4, -3.81, 7.69], ["Ir", 1.89, -3.86, -1.9], ["Ir", 5.8, -0.01, -1.97], ["Ir", 3.85, -3.94, 0.0], ["Ir", 5.87, -1.95, 0.0], ["Ir", 7.68, -0.03, 0.04], ["Ir", 9.62, 1.93, 0.0], ["Ir", 11.55, 3.89, -0.04], ["Ir", 3.84, -5.78, 1.93], ["Ir", 5.82, -3.89, 1.93], ["Ir", 7.68, -1.96, 1.95], ["Ir", 9.59, -0.04, 1.93], ["Ir", 3.85, -7.69, 3.84], ["Ir", 5.77, -5.77, 3.85], ["Ir", 7.7, -3.86, 3.86], ["Ir", 9.61, -1.93, 3.85], ["Ir", 11.54, -0.05, 3.89], ["Ir", 5.77, -7.69, 5.77], ["Ir", 7.69, -5.75, 5.75], ["Ir", 9.62, -3.85, 5.77], ["Ir", 11.54, -1.94, 5.79], ["Ir", 5.7, -9.59, 7.66], ["Ir", 7.71, -7.66, 7.65], ["Ir", 9.58, -5.73, 7.69], ["Ir", 1.83, -1.93, 0.0], ["Ir", 5.79, 1.99, 0.04], ["Ir", 1.87, -3.89, 1.92], ["Ir", 5.84, 0.03, 1.96], ["Ir", 3.84, -3.9, 3.9], ["Ir", 3.85, -5.79, 5.79], ["Ir", 3.83, -7.67, 7.69], ["Ir", 7.7, -17.3, -1.92]]}, "run_times": ["relaxations with the learned potential PET-MAD, and not DFT, 4 runs (208 atoms): 32 to 53 s each on 4 vCPUs (AMD EPYC).", "PBEsol relaxation, in VASP, 4 runs (208 atoms): 1,617 to 3,067 s each on 32 vCPUs (AMD EPYC, Intel Xeon).", "r²SCAN single point with optical matrix elements, in VASP, 6 runs (208 atoms): 3,081 to 7,105 s each on 32 vCPUs (AMD EPYC, Intel Xeon).", "PBEsol single point with optical matrix elements, in VASP, 6 runs (208 atoms): 2,370 to 7,979 s each on 32 vCPUs (AMD EPYC).", "LDA single point with optical matrix elements, in VASP, 6 runs (208 atoms): 1,721 to 7,264 s each on 32 vCPUs (AMD EPYC, Intel Xeon)."]}